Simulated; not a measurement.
{"formula": "Na2Cu2ZrS4", "space_group": "C2/m", "property": "point defect", "of": {"defect": "interstitial S"}, "method": {"name": "r²SCAN supercell at one k-point, searched from several starting structures in PBEsol, corrected for its size, and set against HSE06's band edges", "program": "VASP 6.6.1, with our DFT code for the band edges and the permittivity, and pydefect 0.10.1 for the correction"}, "notes": ["Charges from +2 to −2 were calculated, in a supercell of 54 atoms whose images lie 9.5 Å apart. There, at one mean-value k-point, away from Γ, VASP relaxed 15 defect structures with PBEsol, and then, with r²SCAN, the best at each charge that the defect held. A relaxation stops, often at its first step in the second functional, once it is predicted to gain under 4 meV more in the first or 8 meV in the second, and that gain is counted. One that runs out of steps may have up to 50 meV left. The size correction (after Kumagai and Oba) uses a static permittivity of 12 to 33 by axis, from our DFT code's perturbation theory with r²SCAN. That functional gives this crystal a direct gap of only 0.11 eV, so the permittivity is a rough one, from a coarse k-mesh that avoids the points of high symmetry.", "The remaining notes are on the crystal's structure and ground state.", "r²SCAN puts Cu's and Ag's filled d levels too high, so such a compound's gap is typically 0.6 to 1.1 eV too narrow, and can close."], "caution": "Some of these results are doubtful; see the notes after them.", "values": {"host_band_gap_eV": 0.73, "stable_charges": [0], "transition_levels": [], "formation_energy_with_fermi_level_at_valence_band_top_eV": {"+2": 2.12, "+1": 1.84, "0": 1.76}, "formation_energy_with_fermi_level_in_mid_gap_eV": 1.76, "growth_for_these_energies": {"favours_the_defect": "most", "chemical_potentials_from_elements_at_0_K_eV": {"S": -0.58}, "in_equilibrium_with": ["solid NaCu₅S₃ from our own calculations", "solid Na₂ZrS₃ from the Materials Project", "solid NaCuZrS₃ from the Materials Project", "solid NaCu₂S₂ from Alexandria"]}, "opposite_growth": {"chemical_potentials_from_elements_at_0_K_eV": {"S": -0.73}, "in_equilibrium_with": ["elemental Cu", "solid NaCu₅S₃ from our own calculations", "solid Na₂ZrS₃ from the Materials Project", "solid NaCuZrS₃ from the Materials Project"], "adds_to_formation_energy_eV": 0.15}}, "structure": {"cell": {"a": 13.676, "b": 3.728, "c": 7.068, "beta": 112.45}, "sites": [["Na", "4i", 0.138, 0, 0.5591], ["Cu", "4i", 0.32, 0, 0.0116], ["Zr", "2a", 0, 0, 0], ["S", "4i", 0.2045, 0, 0.2008], ["S", "4i", 0.4891, 0, 0.2469]], "relaxed_in": "r²SCAN", "starting_structure": "a calculated one from the Materials Project"}, "ground_state": {"method": "r²SCAN", "program": "our DFT code", "energy_above_hull_meV_per_atom": 1, "magnetic_order": "none"}, "notes_on_the_results": {"notes": ["Aligned by the mean electrostatic potential, HSE06's valence-band top lies 0.56 eV below r²SCAN's, and its conduction-band bottom 0.06 eV above r²SCAN's, whose gap is 0.11 eV with the supercell's settings. Unless it is said below, a deep level stays put while those edges move, so its depth changes by that edge's shift.", "The defect is neutral at every Fermi level, with no level in the gap. No positive state was found to be stable in the gap (though the crossing (+1/0) lies only 0.08 eV inside the valence band).", "At a charge of 0, it has 1 S at 2.03 Å.", "At a charge of +2 it or the atoms near it can rearrange, but the best such structure that was found misses being stable by 0.36 eV where it comes nearest: it has 1 S at 2.00 Å.", "From its element at 0 K, whatever else that would form, it costs 0.58 eV less.", "At a charge of +1, where it isn't stable, the last carriers may be the band's own, which only so small a cell holds near the defect. Only its likeliest places were calculated, so a lower one may have been missed. Only the nearest neighbours are listed, so longer bonds may be left out."], "on_the_method": {"known_error": "This sort of defect wasn't checked systematically, but donors' levels deeper than 0.1 eV were 0.4 eV from measured ones on average, and anion vacancies' 0.6 eV; formation energies were 0.5 eV off for Schottky and Frenkel pairs, nearly all in halides, and a like calculation of neutral oxygen vacancies was 0.8 eV off."}}, "run_times": {"this_property": ["Our DFT code, r²SCAN single point (9 atoms, 60 k-points): 8 s on 4 vCPUs (Intel Xeon).", "Our DFT code, HSE06 single point with band energies, 2 runs (9 atoms, 108 k-points): 36 s (bands at 1 k-point) and 93 s (bands at 5 k-points) on 16 vCPUs.", "Our DFT code, HSE06 single point (9 atoms, 108 k-points): 43 s on 16 vCPUs (Intel Xeon).", "Our DFT code, r²SCAN single point with band energies (9 atoms, 108 k-points, bands at 4 k-points): 11 s on 4 vCPUs (Intel Xeon).", "Our DFT code, r²SCAN DFPT permittivity and Born charges with their ground state (9 atoms, 60 k-points): 48 s on 16 vCPUs (AMD EPYC).", "Our DFT code, r²SCAN DFPT Γ-point phonons with their ground state (9 atoms, 60 k-points): 7.0 min on 16 vCPUs (Intel Xeon).", "pydefect, finite-size charge corrections, 12 runs: 3 to 4 s each on 4 vCPUs, summing to 42 s.", "Its runs, timed or not, include those on the perfect crystal, and any on an element, but not those behind its hull of competing phases."]}}